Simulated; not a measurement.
{"formula": "LaSn3", "space_group": "P6_3/mmc", "property": "electric field gradients and quadrupole couplings", "method": {"name": "r²SCAN", "program": "dft", "known_error": "In our tests on 74 crystals, 83 quadrupole couplings of various elements lay typically 10% from the measured ones, and within 25% four times in five, though small ones can be far off."}, "notes": ["The gradients are for atoms at rest. Vzz is the tensor's principal value of largest size. A coupling is the size of eQVzz/h, for the isotope's tabulated quadrupole moment Q (Stone, IAEA, INDC(NDS)-0833, 2021).", "Spin–orbit coupling is left out, which can move the gradients at and beside Sn. In our tests it moved some heavy elements' by next to nothing, and Bi's in Bi₂Se₃ by over half.", "The remaining notes are on the crystal's structure and ground state.", "r²SCAN puts grey tin, the reference for Sn, about 0.1 eV per atom too far below white tin, the metal (against the real difference in Mehl et al., arXiv:2010.07168). So a metal's formation energy can be about 0.1 eV too high for each Sn atom, as our fit to measured intermetallics also finds, with a wide scatter. That changes its energy above the hull only where elemental Sn is a competing phase."], "caution": "Some of these results are doubtful; see the notes after them.", "structure": {"cell": {"a": 6.804, "c": 5.612}, "sites": [["La", "2c", "1/3", "2/3", 0.25], ["Sn", "6h", 0.8481, 0.6962, 0.25]], "relaxed_in": "r²SCAN", "starting_structure": "a calculated one from the Alexandria database"}, "values": {"sites": {"La": {"Vzz_1e21_V_per_m2": 6.23, "asymmetry": 0.0, "Vzz_axis": "along c", "isotope": "139La", "quadrupole_coupling_size_MHz": 31.0, "highest_NQR_line_MHz": 6.65}, "Sn": {"Vzz_1e21_V_per_m2": -10.7, "asymmetry": 0.29}}}, "ground_state": {"method": "r²SCAN", "program": "dft", "energy_above_hull_meV_per_atom": 51, "magnetic_order": "none"}, "notes_on_the_results": {"notes": ["At Sn, a coarser mesh of k-points may change the gradient by up to a quarter, or by 0.04 × 10²¹ V/m² where it is small.", "The remaining notes are on the crystal's structure and ground state.", "Another structure of this formula, a measured one (COD 5910073) in space group Pm-3m, lies 48 meV per atom below the crystal."]}, "run_times": {"this_property": ["r²SCAN single point with electric field gradients (8 atoms, 2,160 k-points): 14 s on 16 vCPUs (Intel Xeon).", "r²SCAN single point with electric field gradients (8 atoms, 1,200 k-points): 43 s on 4 vCPUs (Intel Xeon).", "Together these used 6.6 vCPU-minutes."]}}